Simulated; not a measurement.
{"formula": "CrSO4·5H2O", "space_group": "P-1", "property": "relaxed structure and formation energy", "method": {"name": "r²SCAN+U+rVV10 (U = 1 eV on Cr)", "program": "dft", "known_error": "On molecular and organic crystals with hydrogen in our tests, none with a Hubbard U, it put 14 formation energies 0.1 eV per atom below their measured enthalpies, and made volumes 5% too small, on average. Its competing phases and elements may have used any of our builds. Put on one zero, their energies agreed within 0.13 meV per atom in nine of ten, but about one magnetic run in fifty ended in another state."}, "notes": ["The hull is built from a list of measured and predicted phases of these elements, in the same method. Most of those were relaxed by a learned potential and then loosely by DFT, which in a few left the potential's cell as it was.", "The energies of the metals with a U, and of O₂, F₂ and Cl₂, each have a shift that is fitted to measured formation enthalpies.", "The formation energy leaves out zero-point energy, which matters with so much hydrogen.", "A label such as Cr1 counts that element's sites, in the structure's order.", "The formation energy is relative to Cr's fitted energy, H₂ molecules, orthorhombic S₈ and O₂'s fitted energy.", "Our list of phases has no other structure of this formula, so none was compared.", "In our tests on oxides, the gap in r²SCAN with a U missed measured ones by 0.5 eV on average, and was about as often too wide as too narrow.", "r²SCAN+U+rVV10 can choose the wrong magnetic order, or give one to a crystal that really has none."], "caution": "Some of these results are doubtful; see the notes after them.", "structure": {"cell": {"a": 6.025, "b": 6.084, "c": 10.613, "alpha": 77.09, "beta": 82.73, "gamma": 72.21}, "sites": [["Cr", "1a", 0, 0, 0], ["Cr", "1g", 0, 0.5, 0.5], ["H", "2i", 0.0968, 0.1746, 0.7076], ["H", "2i", 0.117, 0.3173, 0.1008], ["H", "2i", 0.1608, 0.6291, 0.8777], ["H", "2i", 0.2285, 0.7966, 0.5145], ["H", "2i", 0.2484, 0.6147, 0.6481], ["H", "2i", 0.2905, 0.9039, 0.3051], ["H", "2i", 0.3264, 0.1016, 0.3668], ["H", "2i", 0.3419, 0.1599, 0.6286], ["H", "2i", 0.3528, 0.1791, 0.8707], ["H", "2i", 0.4368, 0.895, 0.8898], ["S", "2i", 0.3777, 0.5123, 0.2152], ["O", "2i", 0.0175, 0.7351, 0.9102], ["O", "2i", 0.146, 0.6983, 0.5776], ["O", "2i", 0.1713, 0.1988, 0.621], ["O", "2i", 0.2048, 0.7479, 0.1895], ["O", "2i", 0.305, 0.0342, 0.9], ["O", "2i", 0.3371, 0.3909, 0.3494], ["O", "2i", 0.3641, 0.3702, 0.1216], ["O", "2i", 0.3631, 0.9302, 0.3754], ["O", "2i", 0.3834, 0.4547, 0.7989]], "relaxed_in": "r²SCAN+U+rVV10 (U = 1 eV on Cr)", "before_relaxation": {"source": "a calculated one from the Materials Project", "space_group": "P-1", "cell": {"a": 6.088, "b": 6.277, "c": 11.068, "alpha": 77.08, "beta": 82.18, "gamma": 71.37}, "sites": [["Cr", "1a", 0, 0, 0], ["Cr", "1g", 0, 0.5, 0.5], ["H", "2i", 0.0761, 0.1844, 0.7013], ["H", "2i", 0.1106, 0.3127, 0.104], ["H", "2i", 0.1685, 0.6317, 0.8828], ["H", "2i", 0.2342, 0.7835, 0.5156], ["H", "2i", 0.2563, 0.608, 0.6464], ["H", "2i", 0.3126, 0.903, 0.3039], ["H", "2i", 0.3192, 0.0995, 0.3691], ["H", "2i", 0.3314, 0.1523, 0.6283], ["H", "2i", 0.349, 0.1799, 0.8723], ["H", "2i", 0.4408, 0.9001, 0.8888], ["S", "2i", 0.3707, 0.5106, 0.2143], ["O", "2i", 0.021, 0.7369, 0.912], ["O", "2i", 0.1544, 0.6867, 0.5773], ["O", "2i", 0.1604, 0.1978, 0.6189], ["O", "2i", 0.1998, 0.745, 0.187], ["O", "2i", 0.3071, 0.0362, 0.9014], ["O", "2i", 0.3239, 0.3998, 0.345], ["O", "2i", 0.3568, 0.3669, 0.1268], ["O", "2i", 0.3694, 0.9306, 0.3762], ["O", "2i", 0.3885, 0.4629, 0.7997]]}}, "values": {"formation_energy_eV_per_atom": -1.273, "energy_above_hull_meV_per_atom": 45, "band_gap_eV": 2.4, "gap_is_direct": true, "least_direct_gap_eV": 2.4, "density_g_per_cm3": 2.19, "volume_Å3_per_atom": 8.58, "magnetic_order": "ferromagnetic", "kind_of_order_is_decided_in_this_method": false, "net_moment_μB_per_formula_unit": 4.0, "dimensions_of_bonding": 1, "is_polar": false, "nearest_neighbours_Å": {"H–O": 0.97, "S–O": 1.48, "Cr–O": 2.02}, "neighbours": {"Cr1 and Cr2": "6 O (4 at 2.02 to 2.05 and 2 at 2.44 to 2.45 Å) [CrO₆ octahedron, uneven bonds, angles 84 to 96°]", "H1, H5 and H6": "1 O at 0.97 to 0.98 Å, facing 1 O at 1.82 to 1.98 Å (O–H···O 144 to 168°)", "H2, H3, H4, H7, H8, H9 and H10": "1 O at 0.98 to 0.99 Å, facing 1 O at 1.67 to 1.75 Å (O–H···O 165 to 173°)", "S": "4 O (3 at 1.48 and 1 at 1.50 Å)", "O1, O2, O3 and O5": "2 H at 0.97 to 0.99 Å (108 to 111° apart) and 1 Cr at 2.02 to 2.05 Å", "O4 and O6": "1 S at 1.48 Å and 1 Cr at 2.44 to 2.45 Å (S–O–Cr 128 to 135°)", "O7 and O9": "1 S at 1.48 to 1.50 Å", "O8": "2 H at 0.98 Å (107° apart)"}, "lowest_mixture_of_other_formulas": [{"formula": "Cr3H9S2O15", "space_group": "P1", "share_of_atoms": 0.403, "formation_energy_eV_per_atom": -1.578, "structure_is_by_analogy": true}, {"formula": "H2O", "space_group": "R-3", "share_of_atoms": 0.393, "formation_energy_eV_per_atom": -1.085, "structure_is_from": "the Materials Project"}, {"formula": "(H3O)Cr(SO4)2·6H2O", "space_group": "P2_1/c", "share_of_atoms": 0.196, "formation_energy_eV_per_atom": -1.309, "structure_is_from": "the Materials Project"}, {"formula": "S", "share_of_atoms": 0.008}], "energy_above_that_mixture_meV_per_atom": 45}, "notes_on_the_results": {"notes": ["DFT reaches this structure both by itself and after a learned potential has taken the relaxation's first steps. No distortion of lower symmetry was looked for, except any that an order of spins or orbitals brings, so the crystal may be unstable against one.", "The lowest orders that were compared lie within 1 meV per magnetic atom of each other, so in this method the crystal would order only below about 10 K, if at all, unless other pairs of spins couple more strongly.", "Through its 6 O, each Cr shares corners with 2 S. Through its 4 O, S shares corners with 2 Cr.", "The strongest bonds, judged by their lengths, form chains and separate H₂O groups, and the shortest contact between those is H–O at 1.67 Å. That joins two of one kind of part, and not parts of different kinds. Between atoms other than H it is O–O at 2.65 Å.", "The relaxed crystal is itself among the listed phases, one from the Materials Project, and the Materials Project or the COD lists a sample in its space group.", "The magnetic order is undecided, since the lowest states are too close to rank with confidence.", "Occupations of the d shells' natural orbitals, out of 1 for each spin, with U = 1 eV on Cr: Cr1, majority 0.99 × 2, 0.98, 0.96, 0.20 and minority 0.15, 0.07, 0.05, 0.03, 0.02; Cr2, majority 0.99 × 2, 0.98, 0.96, 0.20 and minority 0.15, 0.07, 0.04, 0.03, 0.01.", "The electrons with a U may settle in several states, and this is the lowest that a search found in this cell.", "The band gap is direct, at the zone-boundary point k = (0, 0.5, 0.5). Both edges of the gap belong to the majority spin. Here k is in the reciprocal axes of the conventional cell."]}, "run_times": {"relaxation_and_ground_state": ["The learned potential PET-OMat, first guess at the structure, which DFT may not use (42 atoms): 16 s on 4 vCPUs (AMD EPYC).", "r²SCAN+U+rVV10 single point, 22 runs (spin-polarised): from 9 s (42 atoms, 18 k-points, light settings) to 26 s (84 atoms, 16 k-points, light settings) on 16 vCPUs (AMD EPYC), summing to 5.8 min.", "r²SCAN+U+rVV10 search for the lowest filling of the orbitals, 3 runs (42 atoms, 8 k-points, spin-polarised, light settings): 12 to 37 s each on 16 vCPUs (AMD EPYC), summing to 81 s.", "r²SCAN+U+rVV10 relaxation, 7 runs (spin-polarised): from 21 s (42 atoms, 18 k-points, 7 steps) to 82 s (84 atoms, 60 k-points, 2 steps) on 16 vCPUs (AMD EPYC), summing to 5.4 min.", "r²SCAN+U+rVV10 single point with band energies, 2 runs (42 atoms, 120 k-points, spin-polarised): 43 s (bands at 39 k-points) and 61 s (bands at 135 k-points) on 16 vCPUs (AMD EPYC).", "Together these used 3.8 vCPU-hours."]}}